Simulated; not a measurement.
{"formula": "Rb3NbF6", "space_group": "P-1", "property": "relaxed structure and formation energy", "method": {"name": "r²SCAN", "program": "dft", "known_error": "On oxides and halides in our tests, it missed measured formation enthalpies by 0.07 eV per atom and volumes by 1% on average. Its competing phases and elements may have used any of our builds. Put on one zero, their energies agreed within 0.13 meV per atom in nine of ten, but about one magnetic run in fifty ended in another state."}, "notes": ["DFT took every step of the relaxation. No distortion of lower symmetry was looked for, except any that an order of spins or orbitals brings, so the crystal may be unstable against one.", "The hull is built from a list of measured and predicted phases of these elements, in the same method. Most of those were relaxed by a learned potential and then loosely by DFT, which in a few left the potential's cell as it was.", "In our tests the cohesive energies of 22 transition metals missed by 0.4 eV per atom on average, and a compound carries its elements' errors in proportion.", "A label such as Rb1 counts that element's sites, in the structure's order.", "The formation energy is relative to bcc Rb, bcc Nb and F₂ molecules.", "r²SCAN can choose the wrong magnetic order, or give one to a crystal that really has none."], "caution": "Some of these results are doubtful; see the notes after them.", "structure": {"cell": {"a": 6.297, "b": 6.519, "c": 6.608, "alpha": 62.46, "beta": 61.92, "gamma": 59.59}, "sites": [["Rb", "1a", 0, 0, 0], ["Rb", "2i", 0.244, 0.2494, 0.2706], ["Nb", "1h", 0.5, 0.5, 0.5], ["F", "2i", 0.2158, 0.7947, 0.3509], ["F", "2i", 0.31, 0.6057, 0.8104], ["F", "2i", 0.332, 0.2264, 0.663]], "relaxed_in": "r²SCAN", "before_relaxation": {"source": "a calculated one from the Alexandria database", "space_group": "P-1", "cell": {"a": 6.461, "b": 6.55, "c": 6.627, "alpha": 62.85, "beta": 62.16, "gamma": 61.48}, "sites": [["Rb", "1a", 0, 0, 0], ["Rb", "2i", 0.2495, 0.2434, 0.2725], ["Nb", "1h", 0.5, 0.5, 0.5], ["F", "2i", 0.2143, 0.7779, 0.3546], ["F", "2i", 0.3063, 0.6041, 0.8133], ["F", "2i", 0.3507, 0.2102, 0.6696]]}}, "values": {"formation_energy_eV_per_atom": -3.023, "energy_above_hull_meV_per_atom": 47, "cohesive_energy_eV_per_atom": 4.42, "band_gap_eV": 0.91, "gap_is_direct": true, "least_direct_gap_eV": 0.91, "density_g_per_cm3": 3.9, "volume_Å3_per_atom": 19.73, "magnetic_order": "ferromagnetic", "kind_of_order_is_decided_in_this_method": false, "net_moment_μB_per_formula_unit": 2.0, "dimensions_of_bonding": 3, "is_polar": false, "nearest_neighbours_Å": {"Nb–F": 2.07, "Rb–F": 2.69}, "neighbours": {"Rb1": "6 F (2 at 2.69, 2 at 2.70 and 2 at 2.75 Å) [RbF₆ octahedron, angles 83 to 97°]", "Rb2": "8 F at 2.82 to 3.52 Å [1 more F at 3.74 Å]", "Nb": "6 F (4 at 2.07 and 2 at 2.13 Å) [NbF₆ octahedron, angles 81 to 99°]", "F1": "1 Nb at 2.07 Å and 3 Rb (1 at 2.70 and 2 at 2.84 Å)", "F2": "1 Nb at 2.07 Å and 4 Rb at 2.75 to 3.36 Å", "F3": "1 Nb at 2.13 Å and 4 Rb (3 at 2.69 to 2.90 and 1 at 3.52 Å)"}, "shortest_distances_of_other_pairs_Å": {"Rb–Nb": 3.84, "Rb–Rb": 3.92}, "lowest_mixture_of_other_formulas": [{"formula": "Rb3NbF8", "space_group": "P6_3mc", "share_of_atoms": 0.72, "formation_energy_eV_per_atom": -3.307, "structure_is_by_analogy": true}, {"formula": "RbF", "space_group": "Fm-3m", "share_of_atoms": 0.24, "formation_energy_eV_per_atom": -2.87, "structure_is_from": "the Materials Project"}, {"formula": "Nb", "share_of_atoms": 0.04}], "energy_above_that_mixture_meV_per_atom": 47}, "notes_on_the_results": {"notes": ["Another state ties with parallel spins, which are shown by convention.", "The lowest orders that were compared lie within 1 meV per magnetic atom of each other, so in this method the crystal would order only below about 10 K, if at all, unless other pairs of spins couple more strongly.", "Another structure of this formula, one from the Materials Project in space group Fm-3m, lies 39 meV per atom above the crystal.", "The magnetic order is undecided, since the lowest states are too close to rank with confidence.", "The band gap is direct, at the zone-boundary point k = (0.5, 0.5, 0). Both edges of the gap belong to the majority spin. The conduction bands are as low at Γ, to within 0.01 eV. Here k is in the reciprocal axes of the conventional cell.", "Without a U, the gap in r²SCAN of a compound with moments on an open d shell can be several times too narrow."]}, "run_times": {"relaxation_and_ground_state": ["The learned potential PET-MAD, first guess at the structure, which DFT may not use (10 atoms): 17 s on 4 vCPUs (Intel Xeon).", "r²SCAN single point, 4 runs (10 atoms): from 13 s (120 k-points, light settings) to 21 s (48 k-points, spin-polarised) on 4 vCPUs (Intel Xeon), summing to 72 s.", "r²SCAN single point, 33 runs (spin-polarised): from 7 s (10 atoms, 120 k-points, light settings) to 45 s (20 atoms, 72 k-points, light settings) on 16 vCPUs (Intel Xeon), summing to 10 min.", "r²SCAN relaxation, 6 runs (10 atoms, spin-polarised): from 14 s (120 k-points, 2 steps) to 2.4 min (5×5×5 k-mesh, 14 steps) on 16 vCPUs (Intel Xeon), summing to 4.5 min.", "r²SCAN single point with band energies, 2 runs (10 atoms, 6×6×6 k-mesh, spin-polarised): 23 s (bands at 54 k-points) and 1.7 min (bands at 322 k-points) on 16 vCPUs (Intel Xeon).", "Together these used 4.7 vCPU-hours."]}}